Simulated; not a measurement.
{"formula": "ZnSn3(P2O7)2", "space_group": "P2_1/c", "property": "band gap", "method": {"name": "HSE06, without phonons or spin–orbit coupling, but for the values that name the coupling", "program": "dft", "known_error": "In our tests on 31 oxides and halides of Zn, Cd, Ga, In, Ge, Sn or Sb, HSE06's gap was nearly always narrower than the measured one, by 0.55 eV on average."}, "notes": ["The change that spin–orbit coupling makes to the gap is from HSE06 made self-consistent with it.", "Coordinates of k are in the reciprocal axes of the conventional cell."], "values": {"band_gap_eV": 2.93, "gap_type": "indirect", "valence_top_at": "zone-boundary point k = (0, 0.5, 0.5)", "conduction_bottom_at": "zone-boundary point k = (0.5, 0, 0)", "least_direct_gap_eV": 3.05, "least_direct_gap_at": "zone-boundary point k = (0.5, 0, 0)", "band_gap_with_spin_orbit_eV": 2.88, "least_direct_gap_with_spin_orbit_eV": 3.01}, "structure": {"cell": {"a": 8.476, "b": 7.509, "c": 9.747, "beta": 102.37}, "sites": [["Zn", "2a", 0, 0, 0], ["Sn", "2b", 0.5, 0, 0], ["Sn", "4e", 0.2952, 0.1403, 0.4692], ["P", "4e", 0.0574, 0.0554, 0.697], ["P", "4e", 0.3078, 0.7134, 0.1752], ["O", "4e", 0.0921, 0.0865, 0.8556], ["O", "4e", 0.1305, 0.6336, 0.1739], ["O", "4e", 0.1209, 0.5402, 0.866], ["O", "4e", 0.14, 0.1969, 0.6236], ["O", "4e", 0.2682, 0.6105, 0.5979], ["O", "4e", 0.388, 0.5765, 0.0938], ["O", "4e", 0.4041, 0.7258, 0.3235]], "relaxed_in": "r²SCAN", "starting_structure": "a calculated one from the Materials Project"}, "ground_state": {"method": "r²SCAN", "program": "dft", "energy_above_hull_meV_per_atom": 88, "band_gap_eV": 2.33, "band_gap_with_spin_orbit_eV": 2.29, "magnetic_order": "none"}, "run_times": {"this_property": ["HSE06 single point with band energies, 2 runs (44 atoms, 18 k-points): 39 s (bands at 1 k-point) and 80 s (bands at 6 k-points) on 32 vCPUs (Intel Xeon).", "HSE06 single point with band energies (44 atoms, 8 k-points, bands at 1 k-point): 16 s on 16 vCPUs (AMD EPYC).", "HSE06+SOC single point with band energies (44 atoms, 8 k-points, bands at 1 k-point): 4.9 min on 32 vCPUs (Intel Xeon).", "Together these used 3.8 vCPU-hours."]}}